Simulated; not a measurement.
{"formula": "Sr2ScVO6", "space_group": "Fm-3m", "property": "dielectric response", "method": {"name": "r²SCAN perturbation theory, at 0 K", "program": "dft", "known_error": "In our tests against measurements, in r²SCAN, electronic permittivities over 5, in transition metals' compounds, were typically 16% too high (12 crystals)."}, "notes": ["The indices and the reflectance, at normal incidence, hold well below the gap and above the vibrations, and the polarisability is by Clausius and Mossotti's relation.", "Tensors have x along a and y in the plane of a and b, and a Born tensor is that of the atom at its site's listed position, with a row for each direction of the field.", "The listed frequencies are harmonic, at Γ and transverse, with each degenerate set given once, and a negative one is imaginary. Stability away from Γ wasn't calculated.", "The remaining notes are on the crystal's structure and ground state.", "The gap in r²SCAN is typically 20 to 30% too narrow, by our tests."], "caution": "Some of these results are doubtful; see the notes after them.", "structure": {"cell": {"a": 7.877}, "sites": [["Sr", "8c", 0.25, 0.25, 0.25], ["Sc", "4a", 0, 0, 0], ["V", "4b", 0.5, 0.5, 0.5], ["O", "24e", 0.2624, 0, 0]], "relaxed_in": "r²SCAN", "starting_structure": "a calculated one from the Alexandria database"}, "values": {"static_permittivity": null, "electronic_permittivity": 5.68, "ionic_permittivity": null, "refractive_index": 2.38, "principal_refractive_indices": [2.384, 2.384, 2.384], "birefringence": 0.0, "reflectance_below_the_gap": 0.167, "electronic_polarisability_Å3_per_formula_unit": 17.8, "static_permittivity_tensor": null, "electronic_permittivity_tensor": [[5.68, 0, 0], [0, 5.68, 0], [0, 0, 5.68]], "born_charges_e": [{"site": "Sr", "mean": 2.53}, {"site": "Sc", "mean": 5.65}, {"site": "V", "mean": 7.8}, {"site": "O", "mean": -3.09, "tensor": [[-5.34, 0, 0], [0, -1.96, 0], [0, 0, -1.96]]}], "infrared_active_frequencies_cm-1": [89, 178, 414, 553], "permittivity_that_each_adds": null, "other_optical_frequencies_cm-1": [-98, 126, 219, 444, 471, 833], "highest_polar_longitudinal_frequency_cm-1": 763}, "ground_state": {"method": "r²SCAN", "program": "dft", "energy_above_hull_meV_per_atom": 66, "magnetic_order": "none"}, "notes_on_the_results": {"notes": ["The static permittivity is too unsure to count as a result. A vibration at Γ is imaginary, at 98i cm⁻¹, so in r²SCAN the crystal would distort, unless zero-point motion or heat holds it. The ions' response holds only at a minimum. Moving the atoms along the vibration at 98i cm⁻¹ would lower the space group to I4/m, R-3 or C2/m, or further, depending on how its components are combined. As calculated, the static permittivity would be 205.", "The lowest optical vibration's kinetic energy is 100% O, and the highest one's 100% O.", "The structure's symmetry forbids piezoelectricity."]}, "run_times": {"this_property": ["r²SCAN DFPT Γ-point phonons, permittivity and Born charges with their ground state (10 atoms, 5×5×5 k-mesh, further k-points of its own for the field's response): 9 s on 16 vCPUs (AMD EPYC)."]}}